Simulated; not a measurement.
{"formula": "Hf10Ge7", "space_group": "P-31m", "property": "optical response and colour of a metal", "method": {"name": "r²SCAN", "program": "dft", "known_error": "In our tests on 21 metals, its reflectance near 633 nm missed the measured one by 4 percentage points in the median, but by 19 to 28 in copper, TiN and AuAl₂, and in an earlier test by 38 in VN."}, "notes": ["The spectrum is that of independent particles, without local fields or spin–orbit coupling. The free electrons' damping isn't calculated, but taken as 0.1 eV. The transitions between bands are smeared by 0.1 eV, and their lifetimes, which would smooth peaks and dips, are left out.", "A reflectance is a flat surface's at normal incidence, and the colour is that of its mirror reflection in daylight. They and ε are means over polarisations. The film is free-standing and has that mean ε, and the sunlight is AM1.5G. The sphere is far smaller than the wavelength, and a value for a range is a mean over photon energy.", "The lowest plasmon is taken as the first energy at which ε₁ rises through zero with an ε₂ under 2, or under 5 if that zero is sharp. The strongest peak of energy loss can lie far higher. Over 8 eV ε₁ often grazes zero, so the plasmon can be many eV wide, and another zero could have counted. Its energy hasn't been tested against measurement."], "structure": {"cell": {"a": 8.076, "c": 5.641}, "sites": [["Hf", "2c", "1/3", "2/3", 0], ["Hf", "2d", "1/3", "2/3", 0.5], ["Hf", "6k", 0.2632, 0, 0.2628], ["Ge", "1a", 0, 0, 0], ["Ge", "6k", 0.3901, 0, 0.7532]], "relaxed_in": "r²SCAN", "starting_structure": "a guess, made by putting other elements into a known structure and scaling its cell"}, "values": {"unscreened_plasma_energy_of_free_electrons_eV": 2.7, "least_unscreened_plasma_energy_over_polarisations_eV": 1.96, "polarisation_of_plasmon_and_onset": "along c", "lowest_plasmon_eV": 18.62, "interband_onset_eV": null, "reflectance_percent": {"450 nm": 46, "550 nm": 46, "633 nm": 47, "650 nm": 47}, "permittivity_at_633_nm": {"ε1": 5.2, "ε2": 17}, "interband_ε2": {"0.5 eV": 81, "0.75 eV": 34, "1 eV": 24, "1.25 eV": 22, "1.5 eV": 21, "2 eV": 17, "3 eV": 15, "5 eV": 11}, "colour_CIELAB": {"L*": 73, "a*": 2, "b*": 0, "C*": 2}, "sunlight_absorbed_by_an_opaque_piece_percent": 48, "daylight_through_a_10_nm_film_percent": 28, "width_of_hyperbolic_range_eV": 0.0, "absorption_of_a_small_sphere_in_water_um2_per_um3": {"400 to 700 nm": 13, "700 to 1350 nm": 6.1}, "mean_interband_ε2_from_800_to_2500_nm": 31}, "ground_state": {"method": "r²SCAN", "program": "dft", "energy_above_hull_meV_per_atom": 26, "magnetic_order": "none"}, "notes_on_the_results": {"notes": ["The free electrons' plasma energy is 2.70 eV (2.0 across c and 3.8 along c). The plasmon is given for light polarised along c, where the crystal conducts best. That polarisation's ε₁ first rises through zero at 1.27 eV, but with an ε₂ of 20 that is too damped to count as a plasmon. The lowest zero that is sharp, or has little loss, is the plasmon at 18.62 eV.", "For light polarised along c, the ε₂ of the transitions between bands is already over 1 at 0.3 eV, the lowest energy that is looked at, so no onset is given. A clear window, in which it stays under 1 just above the plasmon, is looked for only where the plasmon lies under 5 eV.", "At 633 nm, depending on the polarisation, it reflects 46% across c and 49% along c, a contrast of 3 points.", "The absorption of a small sphere of it in water has no strong, clear peak between 0.5 and 5 eV, but rises to 40 μm² per μm³ by 5 eV. The sphere's plasmon needs ε₁ near −3.5 and a small ε₂.", "From 4.63 eV to 5.34 eV, ε₁ is negative for one polarisation and positive for another, and that is the widest of several such stretches. But to count as hyperbolic it has to be larger in size than ε₂ in both, and no such range is 0.05 eV wide. Within that stretch it comes nearest at 4.88 eV, where ε is 3.3 + 12i across c and −1.9 + 12i along c."]}, "run_times": {"this_property": ["r²SCAN single point with independent-particle optics (17 atoms, 288 k-points, 324 bands, k·p interpolation between the k-points): 1.9 min on 16 vCPUs (AMD EPYC)."]}}